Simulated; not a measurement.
{"formula": "OsOCl2", "space_group": "Immm", "property": "Mössbauer parameters", "of": {"nucleus": "189Os"}, "method": {"name": "r²SCAN+rVV10", "program": "dft", "known_error": "These runs use the DFT code's usual PAW data, as the ground state did."}, "notes": ["The parameters are for atoms at rest. Velocities are for the γ ray of 36.2 keV. The coupling is eQVzz, for the ground level's tabulated quadrupole moment Q of +860 mb (Stone, IAEA, INDC(NDS)-0833, 2021).", "The hyperfine field rests on the calculated magnetic order, leaves out its orbital and dipolar parts, which can be as large, and isn't given as a value. It has hardly been tested at this nucleus, and may be several times off.", "The isomer shift is against a source of ¹⁸⁹Ir, from the density at the nucleus by a straight line that is fitted to the measured shifts of 5 sites. So few sites, none of them in an alloy, make the known error itself unsure, and three of them are complex ions, which we calculated in salts of our own choice. We haven't compared this nucleus's calculated couplings with measured ones.", "Spin–orbit coupling is left out, which can move the gradients at and beside Os. In our tests it moved some heavy elements' by next to nothing, and Bi's in Bi₂Se₃ by over half.", "The gradients are those of the magnetic state, whose order, uneven filling of the orbitals or slight distortion can give a site a gradient or an asymmetry that the structure's symmetry forbids.", "The gradient at Os depends on how its open d shell is filled, which spin–orbit coupling, left out here, can change. In our tests on four salts of Fe with nearly degenerate d orbitals, the splittings were mostly 1.6 to 3 times too large.", "The remaining notes are on the crystal's structure and ground state.", "Without a U, the gap in r²SCAN+rVV10 of a compound with moments on an open d shell can be several times too narrow.", "The magnetic orders were compared without spin–orbit coupling, which is strong on Os, and can change which is lowest.", "r²SCAN+rVV10 can choose the wrong magnetic order, or give one to a crystal that really has none."], "caution": "The crystal's structure or ground state is in some doubt; see the notes after the results.", "structure": {"cell": {"a": 3.59, "b": 3.694, "c": 10.991}, "sites": [["Os", "2a", 0, 0, 0], ["O", "2d", 0.5, 0, 0.5], ["Cl", "4j", 0.5, 0, 0.1435]], "relaxed_in": "r²SCAN+rVV10", "starting_structure": "a calculated one from the Materials Project"}, "values": {"sites": {"Os": {"isomer_shift_mm_per_s": 0.83, "quadrupole_coupling_mm_per_s": -25.37, "Vzz_1e21_V_per_m2": -35.6, "asymmetry": 0.2, "Vzz_axis": "along b (towards a neighbouring O)", "contact_hyperfine_field_T": null}}}, "ground_state": {"method": "r²SCAN+rVV10", "program": "dft", "energy_above_hull_meV_per_atom": 0, "magnetic_order": "antiferromagnetic"}, "notes_on_the_results": {"notes": ["At Os the calculation gives a contact hyperfine field of size 29.0 T.", "By Löwdin's projections in the DFT code, Os's d orbitals hold 6.33 electrons, and dxy + dx²−y² − (dxz + dyz)/2 − dz² is +0.56, with z along the axis of Vzz. These counts move charge from anions to cations, so they compare only between sites with like neighbours, and to about 0.03 electron. A positive imbalance makes Vzz more positive, but uneven p orbitals, which aren't counted, often outweigh it.", "The remaining notes are on the crystal's structure and ground state.", "By the formula's charges, its Os has four 5d electrons, and in an octahedron spin–orbit coupling usually leaves such an ion with no moment (J = 0). So the real crystal may well have no moments on Os, and no order of them. In our tests K₂OsBr₆ and Ba₂YIrO₆ kept their moments even with the coupling, though both are really non-magnetic (Warzanowski et al., doi:10.1103/PhysRevB.108.125120, 2023; and Hammerath et al., arXiv:1707.06027, 2017)."]}, "run_times": {"this_property": ["r²SCAN+rVV10 single point with electric field gradients (8 atoms, 288 k-points, spin-polarised): 45 s on 4 vCPUs (Intel Xeon).", "r²SCAN+rVV10 single point (8 atoms, 288 k-points, spin-polarised): 24 s on 16 vCPUs (AMD EPYC).", "Together these used 9.4 vCPU-minutes."]}}